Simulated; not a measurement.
{"formula": "C15H10F2N2O5", "space_group": "Pc", "property": "band gap", "method": {"name": "HSE06, without phonons or spin–orbit coupling, but for the values that name the coupling", "program": "dft", "known_error": ""}, "notes": ["Coordinates of k are in the reciprocal axes of the conventional cell."], "structure": {"cell": {"a": 4.892, "b": 14.072, "c": 9.394, "beta": 96.05}, "sites": [["C", "2a", 0, 0.0153, 0], ["C", "2a", 0.0314, 0.284, 0.5801], ["C", "2a", 0.0557, 0.1856, 0.979], ["C", "2a", 0.122, 0.0929, 0.9404], ["C", "2a", 0.3484, 0.2199, 0.4375], ["C", "2a", 0.6041, 0.4308, 0.8049], ["C", "2a", 0.6797, 0.4766, 0.2762], ["C", "2a", 0.7176, 0.3553, 0.7376], ["C", "2a", 0.7642, 0.2947, 0.1214], ["C", "2a", 0.7455, 0.1208, 0.1351], ["C", "2a", 0.812, 0.029, 0.0979], ["C", "2a", 0.8698, 0.4593, 0.1786], ["C", "2a", 0.8669, 0.2, 0.078], ["C", "2a", 0.9156, 0.37, 0.6426], ["C", "2a", 0.9882, 0.4635, 0.6149], ["H", "2a", 0.0567, 0.0556, 0.4704], ["H", "2a", 0.1446, 0.3558, 0.1201], ["H", "2a", 0.1988, 0.1845, 0.3609], ["H", "2a", 0.422, 0.1714, 0.5234], ["H", "2a", 0.4555, 0.418, 0.8804], ["H", "2a", 0.5174, 0.2465, 0.383], ["H", "2a", 0.5908, 0.4178, 0.3292], ["H", "2a", 0.5947, 0.1326, 0.2096], ["H", "2a", 0.6584, 0.2828, 0.7577], ["H", "2a", 0.7195, 0.0314, 0.6457], ["O", "2a", 0.2272, 0.3028, 0.495], ["O", "2a", 0.3437, 0.0094, 0.3019], ["O", "2a", 0.4596, 0.1386, 0.7995], ["O", "2a", 0.5216, 0.3024, 0.1435], ["O", "2a", 0.9554, 0.2039, 0.6039], ["N", "2a", 0.321, 0.0735, 0.84], ["N", "2a", 0.9468, 0.3671, 0.1403], ["F", "2a", 0.1585, 0.2603, 0.9171], ["F", "2a", 0.1737, 0.484, 0.5242]], "relaxed_in": "r²SCAN+rVV10", "starting_structure": "a measured one from the Crystallography Open Database"}, "values": {"band_gap_eV": 2.99, "gap_type": "direct", "valence_top_at": "zone-boundary point k = (0.5, 0, 0)", "conduction_bottom_at": "zone-boundary point k = (0.5, 0, 0)", "least_direct_gap_eV": 2.99, "band_gap_with_spin_orbit_eV": 2.99}, "ground_state": {"method": "r²SCAN+rVV10", "program": "dft", "energy_above_hull_meV_per_atom": 368, "band_gap_eV": 2.19, "magnetic_order": "none"}, "notes_on_the_results": {"notes": ["The valence bands are as high at the zone-boundary point k = (0.5, 0.5, 0), to within 0.01 eV.", "Spin–orbit coupling doesn't change the gap in r²SCAN on this structure, and so is taken not to change HSE06's.", "The remaining notes are on the crystal's structure and ground state.", "Its volume ends 7% smaller and its cell's c ends 7% shorter than in the measured structure from which it began. The calculation leaves out thermal and zero-point expansion."]}, "run_times": {"this_property": ["HSE06 single point with band energies (68 atoms, 20 k-points, bands at 6 k-points): 51 s on 32 vCPUs (Intel Xeon).", "r²SCAN single point, 2 runs (68 atoms): 14 s (20 k-points) and 26 s (64 k-points) on 16 vCPUs (AMD EPYC).", "r²SCAN single point with band energies, 3 runs (68 atoms, 20 k-points): from 29 s (bands at 35 k-points) to 60 s (bands at 50 k-points) on 16 vCPUs, summing to 2.4 min.", "r²SCAN+SOC single point with band energies (68 atoms, 20 k-points, with a search for the band edges over many further k-points): 2.5 min on 16 vCPUs (AMD EPYC).", "Together these used 1.9 vCPU-hours.", "Of these, the runs added for a study of the band edges with spin–orbit coupling (methods run: r²SCAN, r²SCAN+SOC) used 89 vCPU-minutes.", "A calculation may also rest on runs that weren't added for it."]}}